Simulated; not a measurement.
{"formula": "Sr6Au2Zn", "space_group": "Fmmm", "property": "one free layer's structure and bands, and the energy to peel it off the crystal", "method": {"name": "r²SCAN+rVV10", "program": "dft", "known_error": "In our tests its exfoliation energies lay within the wide scatter of measurements for three crystals and 35% under the one measurement for a fourth, and of gapless layers only graphene has been compared, whose work function it put 0.3 eV too low."}, "notes": ["The layer's values leave out spin–orbit coupling.", "The layer was relaxed with about 14 Å of vacuum between its images, keeping its symmetry, and wasn't tested for distortions or unstable vibrations. Its cell is converged to about 0.3% by its stress, with any steps made between relaxations in fixed cells.", "The space group and the ground state are the bulk crystal's, as are the sizes of the errors in the later notes, though their warnings about the method hold for the layer too."], "caution": "Some of these results are doubtful; see the notes after them.", "values": {"exfoliation_energy_meV_per_Å2": 55.6, "exfoliation_energy_meV_per_atom": 279, "layer_band_gap_eV": 0.0, "layer_states_at_fermi_level_per_eV_per_atom": 0.98, "layer_work_function_eV": 3.3, "layer_magnetic_order": "none", "layer_thickness_between_outermost_nuclei_Å": 3.74, "layer_strain_when_freed_percent": {"least": -1.4, "greatest": -1.1}, "layer_spacing_in_the_crystal_Å": 7.1, "shortest_contact_between_layers_Å": 4.36}, "structure": {"free_layer": {"layer_group_in_its_standard_setting": "cmmm", "cell": {"a": 5.401, "b": 8.578, "gamma": 108.35}, "columns": ["element", "x", "y", "height_Å"], "atoms": [["Sr", 0.0, 0.0, -1.871], ["Sr", 0.3309, 0.6618, -1.809], ["Sr", 0.6691, 0.3382, -1.809], ["Sr", 0.3309, 0.6618, 1.809], ["Sr", 0.6691, 0.3382, 1.809], ["Sr", 0.0, 0.0, 1.871], ["Au", 0.1614, 0.3228, 0.0], ["Au", 0.8386, 0.6772, 0.0], ["Zn", 0.5, 0.0, 0.0]], "relaxed_in": "r²SCAN+rVV10"}, "bulk_crystal": {"cell": {"a": 5.478, "b": 14.208, "c": 16.473}, "sites": [["Sr", "8h", 0, 0.3693, 0], ["Sr", "16m", 0, 0.127, 0.1692], ["Au", "8i", 0, 0, 0.3383], ["Zn", "4a", 0, 0, 0]], "relaxed_in": "r²SCAN+rVV10", "starting_structure": "a calculated one from the Alexandria database"}}, "ground_state": {"method": "r²SCAN+rVV10", "program": "dft", "energy_above_hull_meV_per_atom": 41, "magnetic_order": "none"}, "notes_on_the_results": {"notes": ["Those differ slightly, which adds to the error of any difference between the runs, and can by itself fail a check.", "The shortest contact between the crystal's layers is Sr–Sr, which may be partly a chemical bond, unlike those in the van der Waals crystals of our tests."]}, "run_times": {"this_property": ["r²SCAN+rVV10 single point, 5 runs (9 atoms, 10×10×10 k-mesh): 21 to 48 s each on 16 vCPUs, summing to 2.6 min.", "r²SCAN+rVV10 single point, 4 runs (9 atoms, 100 k-points, cell with vacuum): from 20 s to 3.1 min (spin-polarised) on 16 vCPUs, summing to 5.7 min.", "r²SCAN+rVV10 relaxation in a fixed cell, 4 runs (9 atoms, 100 k-points, cell with vacuum): from 52 s (3 steps) to 73 s (4 steps) on 16 vCPUs, summing to 4.0 min.", "r²SCAN+rVV10 single point with band energies (9 atoms, 100 k-points, bands at 82 k-points, cell with vacuum): 32 s on 16 vCPUs (AMD EPYC).", "Together these used 3.4 vCPU-hours."]}}